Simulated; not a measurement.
{"formula": "Ba2Pt3Zn6", "space_group": "P-62m", "property": "plasma frequency and Fermi velocity", "method": {"name": "r²SCAN", "program": "The DFT code and BoltzTraP2 26.3.1", "known_error": "In our tests on 28 metals, its plasma frequencies missed the measured ones by 13% in the median and were mostly too high, most of all in the magnets Fe and FeSn, at 1.7 and 2.6 times the measured."}, "notes": ["BoltzTraP2 interpolated the bands from 528 irreducible k-points. The sums over the Fermi surface are at 300 K, without spin–orbit coupling. The plasma frequency is Drude's, unscreened. All electrons are taken to have one mean free path λ, which isn't calculated. Correlations that make electrons heavier are left out."], "values": {"plasma_frequency_eV": 4.59, "rms_fermi_velocity_1e5_m_per_s": 7.09, "resistivity_times_mean_free_path_1e-16_ohm_m2": 17.5, "lowest_plasma_frequency_eV": 4.44, "highest_plasma_frequency_eV": 4.66, "resistivity_times_mean_free_path_along_best_axis_1e-16_ohm_m2": 17.2, "resistivity_times_mean_free_path_along_worst_axis_1e-16_ohm_m2": 18.1}, "structure": {"cell": {"a": 7.89, "c": 4.278}, "sites": [["Ba", "2c", "1/3", "2/3", 0], ["Pt", "3g", 0.3661, 0, 0.5], ["Zn", "3f", 0.1854, 0, 0], ["Zn", "3g", 0.7124, 0, 0.5]], "relaxed_in": "r²SCAN", "starting_structure": "a calculated one from the Alexandria database"}, "ground_state": {"method": "r²SCAN", "program": "dft", "energy_above_hull_meV_per_atom": 89, "magnetic_order": "none"}, "notes_on_the_results": {"notes": ["The plasma frequency is 4.66 eV in the ab plane and 4.44 along c, with a root mean square of 4.59. On their own k-mesh, these sums have 0.34 states per eV and atom at the Fermi level.", "The resistivity times λ is 17.2 × 10⁻¹⁶ Ω m² in the ab plane and 18.1 along c, with a harmonic mean of 17.5."]}, "run_times": {"this_property": ["r²SCAN single point with band energies (11 atoms, 225 k-points, bands at 42 k-points): 24 s on 4 vCPUs (AMD EPYC).", "r²SCAN single point with band energies, 6 runs (11 atoms, 225 k-points): from 10 s (bands at 228 k-points) to 32 s (bands at 528 k-points) on 16 vCPUs (AMD EPYC), summing to 2.1 min.", "BoltzTraP2, band interpolation and Boltzmann transport, 4 runs (11 atoms, 6 bands): from 6 s (42 irreducible k-points) to 9 s (528 irreducible k-points) on 4 vCPUs (Intel Xeon), summing to 31 s.", "Together these used 38 vCPU-minutes."]}}